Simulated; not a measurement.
{"formula": "Sc5Mg4Zr", "space_group": "P4/mmm", "property": "orbital make-up of the electronic states", "method": {"name": "r²SCAN, with Löwdin's projections of the states", "program": "our DFT code", "known_error": "In our tests on 61 crystals, our DFT code and VASP agreed within 0.05 eV on a centre and 1 point on a share nine times in ten, but another choice of orbitals often changes a share by 10 to 60% of itself, and typically moves a centre by 0.1 eV, or by 0.3 for an early metal's d and 0.7 for a metal's p."}, "notes": ["Our DFT code projects the states on free atoms' orbitals, made orthogonal by Löwdin's method, and our own script averages over energy, so counts and shares are approximate.", "A shell's centre is the mean energy of the middle 80% of its filled states, over all its element's atoms, and its marks are the means around their 10% and 90% points. Its count includes its share of the bonds, so a formally empty shell has one too.", "Energies are from the Fermi level, and states are counted down to −17 eV. A shell may have gaps between its marks, so its centre is a mean and needn't be a level. Weight in a distant band can pull a mark far out, and the centre too.", "Densities of states are of both spins, and are converged to about 5%, except beside narrow peaks and in dips. Those at the Fermi level are averaged over about 0.1 eV, so beside a steep edge they take in its tail.", "The rest of the states lies in shells that aren't named, such as most elements' outer s, or in no orbital, as between the atoms. Most metals' empty p shells aren't projected on, so their neighbours' counts and shares take in part of that weight.", "The d shell of Sc is wide enough to take in part of the neighbours' states, so its weight in the filled states and at the Fermi level can be too high."], "caution": "The crystal's structure or ground state is in some doubt; see the notes after the results.", "values": {"filled_shells": {"Sc 3d": {"electrons_per_atom": 2.0, "centre_eV": -0.91, "lower_mark_eV": -2.4, "upper_mark_eV": -0.1}, "Zr 4d": {"electrons_per_atom": 3.3, "centre_eV": -1.03, "lower_mark_eV": -2.1, "upper_mark_eV": -0.3}}, "states_at_the_fermi_level_per_eV_per_atom": 0.96, "mean_states_per_eV_per_atom_in_ranges_from_the_fermi_level": {"−1.5 to 0 eV": 0.94, "−0.3 to 0 eV": 1.1, "0 to 0.3 eV": 0.82, "0 to 1.5 eV": 1.06}, "shares_at_the_fermi_level_percent": {"Sc 3d": 67, "Zr 4d": 12, "the rest": 22}, "states_at_the_fermi_level_per_eV_per_atom_of_its_element": {"Sc 3d": 1.28, "Zr 4d": 1.12}}, "structure": {"cell": {"a": 3.4, "c": 20.291}, "sites": [["Sc", "1a", 0, 0, 0], ["Sc", "2g", 0, 0, 0.1945], ["Sc", "2g", 0, 0, 0.3972], ["Mg", "2h", 0.5, 0.5, 0.0974], ["Mg", "2h", 0.5, 0.5, 0.2941], ["Zr", "1d", 0.5, 0.5, 0.5]], "relaxed_in": "r²SCAN", "starting_structure": "a calculated one from the Alexandria database"}, "ground_state": {"method": "r²SCAN", "program": "our DFT code", "energy_above_hull_meV_per_atom": 17, "magnetic_order": "antiferromagnetic", "kind_of_order_is_decided_in_this_method": false}, "notes_on_the_results": {"notes": ["Within 1.5 eV of the Fermi level the density of states, per eV and atom and averaged over about 0.1 eV, is highest (1.76) at +1.40 eV. Within 1.5 eV of the Fermi level it is lowest (0.54) at −1.45 eV.", "The remaining notes are on the crystal's structure and ground state.", "The magnetic order is undecided, since the lowest states are too close to rank with confidence. Only some starts reach its moments, and DFT often gives such a metal moments that the real one lacks, so this one's may not be real."]}, "run_times": {"this_property": ["Our DFT code, r²SCAN single point with density of states (20 atoms, 300 k-points, 1,083-point k-mesh for the density of states, spin-polarised): 1.7 min on 16 vCPUs (AMD EPYC)."]}}